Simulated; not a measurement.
{"formula": "K2PbSeS", "space_group": "P2_1/m", "property": "effective masses", "method": {"name": "r²SCAN+rVV10 without spin–orbit coupling or phonons, as the bare bands' conductivity masses, averaged over each edge's carriers at 300 K", "program": "The DFT code and BoltzTraP2 26.3.1", "known_error": "In our tests against HSE06 with spin–orbit coupling, r²SCAN's mean masses were 8% off for the electrons of 12 semiconductors and 13% off for the holes of nine, which were mostly too light."}, "notes": ["A carrier's mass is the harmonic mean over directions.", "The distance to the next band is the least at one k-point, among the states within 0.1 eV of the edge.", "Spin–orbit coupling on its heavy atoms can change the masses markedly.", "Coordinates of k are in the reciprocal axes of the conventional cell.", "The remaining notes are on the crystal's structure and ground state.", "With spin–orbit coupling a gap in r²SCAN+rVV10 is usually too narrow, so it needn't be nearer the real one than the gap without."], "caution": "The crystal's structure or ground state is in some doubt; see the notes after the results.", "structure": {"cell": {"a": 8.98, "b": 4.32, "c": 9.358, "beta": 102.68}, "sites": [["K", "2e", 0.1364, 0.25, 0.3932], ["K", "2e", 0.2935, 0.25, 0.9024], ["Pb", "2e", 0.5079, 0.25, 0.3603], ["Se", "2e", 0.6398, 0.25, 0.821], ["S", "2e", 0.7885, 0.25, 0.3453]], "relaxed_in": "r²SCAN+rVV10", "starting_structure": "a calculated one from the Alexandria database"}, "values": {"electron_mass_mₑ": 0.51, "electron_masses_by_direction_mₑ": {"along b": 0.2, "at 10° from [101]": 1.6, "at 7° from [10−1]": 5.8}, "electron_density_of_states_mass_mₑ": 1.6, "effective_density_of_conduction_states_at_300_K_per_cm3": 5.1e+19, "conduction_bottom_at": "near k = (0.2, 0, −0.31)", "distance_to_the_next_conduction_band_eV": 0.97, "hole_mass_mₑ": 1.0, "hole_masses_by_direction_mₑ": {"along b": 0.42, "at 6° from c": 2.8, "at 6° from the normal to the bc plane": 4.5}, "hole_density_of_states_mass_mₑ": 2.3, "effective_density_of_valence_states_at_300_K_per_cm3": 9e+19, "valence_top_at": "near k = (0.48, 0.12, 0.03)", "distance_to_the_next_valence_band_eV": 0.52}, "ground_state": {"method": "r²SCAN+rVV10", "program": "dft", "energy_above_hull_meV_per_atom": 37, "magnetic_order": "none"}, "notes_on_the_results": {"notes": ["The remaining notes are on the crystal's structure and ground state.", "Spin–orbit coupling narrows the gap in r²SCAN+rVV10 little, if at all. In our tests on such compounds of Pb, Bi or Po, that gap was typically 20 to 30% narrower than HSE06's, which may itself be too wide."]}, "run_times": {"this_property": ["r²SCAN+rVV10 single point with band energies, 6 runs (10 atoms, 24 k-points): from 8 s (bands at 48 k-points) to 24 s (bands at 320 k-points) on 16 vCPUs (Intel Xeon), summing to 1.7 min.", "r²SCAN+rVV10 single point with band energies (10 atoms, 24 k-points, bands at 2 k-points): 17 s on 4 vCPUs (Intel Xeon).", "BoltzTraP2, band interpolation and Boltzmann transport (10 atoms, 2 bands, 717 irreducible k-points): 18 s on 4 vCPUs (AMD EPYC).", "Together these used 30 vCPU-minutes."]}}